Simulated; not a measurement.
{"formula": "C6H7NS", "space_group": "Pc", "property": "relaxed structure and formation energy", "method": {"name": "r²SCAN+rVV10", "program": "dft", "known_error": "On molecular and organic crystals with hydrogen in our tests, none with a Hubbard U, it put 14 formation energies 0.1 eV per atom below their measured enthalpies, and made volumes 5% too small, on average. Its competing phases and elements may have used any of our builds. Put on one zero, their energies agreed within 0.13 meV per atom in nine of ten, but about one magnetic run in fifty ended in another state."}, "notes": ["The hull is built from a list of measured and predicted phases of these elements, in the same method. Most of those were relaxed by a learned potential and then loosely by DFT, which in a few left the potential's cell as it was.", "The formation energy leaves out zero-point energy, which matters with so much hydrogen, and in our tests those of compounds rich in N–H bonds lay 0.06 to 0.19 eV per atom below their measured enthalpies.", "The cohesive energy is relative to free atoms, and not to free molecules.", "An organic compound can lie far above the hull and still keep, since its bonds change only over high barriers.", "A label such as C1 counts that element's sites, in the structure's order.", "The formation energy is relative to graphite, H₂ molecules, N₂ molecules and orthorhombic S₈.", "In a crystal of molecules, the gap in r²SCAN+rVV10 was typically 35 to 45% narrower than by G₀W₀ in our tests."], "values": {"formation_energy_eV_per_atom": -0.06, "energy_above_hull_meV_per_atom": 145, "cohesive_energy_eV_per_atom": 4.76, "band_gap_eV": 2.91, "gap_is_direct": false, "least_direct_gap_eV": 2.92, "density_g_per_cm3": 1.4, "volume_Å3_per_atom": 9.88, "magnetic_order": "none", "dimensions_of_bonding": 0, "is_polar": true, "nearest_neighbours_Å": {"H–N": 1.04, "C–H": 1.08, "C–C": 1.39, "C–S": 1.76}, "neighbours": {"C1, C2, C5 and C6": "1 H at 1.08 to 1.09 Å and 2 C at 1.39 to 1.40 Å (C–C–C 119 to 121°)", "C3": "2 C at 1.40 Å (118° apart) and 1 S at 1.76 Å", "C4": "2 C at 1.39 Å and 1 N at 1.45 Å", "H1, H2, H6 and H7": "1 C at 1.08 to 1.09 Å", "H3, H4 and H5": "1 N at 1.04 to 1.07 Å, facing 1 S at 2.05 to 2.19 Å (N–H···S 159 to 170°)", "N": "3 H (1 at 1.04, 1 at 1.05 and 1 at 1.07 Å) and 1 C at 1.45 Å", "S": "1 C at 1.76 Å"}, "lowest_mixture_of_other_formulas": [{"formula": "C", "share_of_atoms": 0.35}, {"formula": "(NH4)2S", "space_group": "Fm-3m", "share_of_atoms": 0.275, "formation_energy_eV_per_atom": -0.377, "structure_is_from": "OQMD"}, {"formula": "CH4", "space_group": "I-43m", "share_of_atoms": 0.25, "formation_energy_eV_per_atom": -0.258, "structure_is_from": "the Materials Project"}, {"formula": "(NH4)2S5", "space_group": "P2_1/c", "share_of_atoms": 0.125, "formation_energy_eV_per_atom": -0.3, "structure_is_from": "the Materials Project"}], "energy_above_that_mixture_meV_per_atom": 145}, "measured": ["Measured at 203 K: a = 7.231 Å, b = 5.851 Å, c = 7.755 Å and β = 107.36° (Jetti et al., Chemical Communications, 2004; COD 7111361). The relaxed volume is 5.4% smaller. In the measured cell, the relaxed fractional coordinates put every atom but H within 0.10 Å of its measured place, and every H within 0.20 Å. A measured place of H is often rough, above all where it was found with X-rays, which hardly see H and put it too near the atom that it is bonded to.", "Measured: volume 10.44 Å³/atom (203 K, diffraction)."], "structure": {"cell": {"a": 7.101, "b": 5.887, "c": 7.346, "beta": 105.24}, "sites": [["C", "2a", 0, 0.0612, 0], ["C", "2a", 0.0396, 0.4242, 0.8631], ["C", "2a", 0.1225, 0.2402, 0.9777], ["C", "2a", 0.7225, 0.2541, 0.8033], ["C", "2a", 0.8016, 0.068, 0.9135], ["C", "2a", 0.8405, 0.4321, 0.7766], ["H", "2a", 0.06, 0.0831, 0.5879], ["H", "2a", 0.1318, 0.4367, 0.3416], ["H", "2a", 0.458, 0.1159, 0.6493], ["H", "2a", 0.466, 0.4119, 0.6509], ["H", "2a", 0.4492, 0.2621, 0.8431], ["H", "2a", 0.7077, 0.0706, 0.4319], ["H", "2a", 0.779, 0.4231, 0.1898], ["N", "2a", 0.5124, 0.2629, 0.7263], ["S", "2a", 0.3732, 0.2348, 0.0926]], "relaxed_in": "r²SCAN+rVV10", "before_relaxation": {"source": "a measured one from the Crystallography Open Database", "space_group": "Pc", "cell": {"a": 7.231, "b": 5.851, "c": 7.755, "beta": 107.36}, "sites": [["C", "2a", 0, 0.0676, 0], ["C", "2a", 0.0318, 0.4216, 0.8544], ["C", "2a", 0.1188, 0.2437, 0.9706], ["C", "2a", 0.7177, 0.2529, 0.8057], ["C", "2a", 0.8013, 0.0715, 0.9186], ["C", "2a", 0.8321, 0.4272, 0.7724], ["H", "2a", 0.0559, 0.0549, 0.5762], ["H", "2a", 0.1093, 0.4604, 0.3312], ["H", "2a", 0.4549, 0.113, 0.6521], ["H", "2a", 0.4609, 0.4, 0.6571], ["H", "2a", 0.4619, 0.259, 0.8271], ["H", "2a", 0.7234, 0.0475, 0.4394], ["H", "2a", 0.7754, 0.4516, 0.1951], ["N", "2a", 0.5068, 0.2587, 0.7293], ["S", "2a", 0.3703, 0.2402, 0.0777]]}}, "notes_on_the_results": {"notes": ["DFT reaches this structure both by itself and after a learned potential has taken the relaxation's first steps. No distortion of lower symmetry was looked for, except any that an order of spins or orbitals brings, so the crystal may be unstable against one.", "Its volume ends 5% smaller than in the measured structure from which it began. The calculation leaves out thermal and zero-point expansion.", "The strongest bonds, judged by their lengths, form separate C₆H₇NS groups, and the shortest contact between those is H–S at 2.05 Å. Between atoms other than H it is N–S at 3.10 Å.", "Another structure of this formula, in space group P2_1/c, made of separate C₆H₇NS molecules whose atoms are bonded differently, lies 8 meV per atom below the crystal. That structure has a formation energy of −0.068 eV per atom and 9.9 Å³ per atom, and is listed with 120 atoms in its primitive cell. On its own mesh of k-points, that structure's gap is 2.4 eV in r²SCAN+rVV10.", "No moments survive from a start with parallel spins.", "The band gap is indirect, from the zone-boundary point k = (0.5, 0, 0) to a point near k = (0.24, 0, 0). At their nearest, the two edges' k-points lie 0.24 Å⁻¹ apart. The least direct gap lies at the zone-boundary point k = (0.5, 0, 0). Here k is in the reciprocal axes of the conventional cell."]}, "run_times": {"relaxation_and_ground_state": ["The learned potential PET-MAD, first guess at the structure, which DFT may not use (30 atoms): 20 s on 4 vCPUs (AMD EPYC).", "r²SCAN+rVV10 single point, 2 runs (30 atoms, 36 k-points, spin-polarised): 7 to 10 s each on 16 vCPUs (AMD EPYC).", "r²SCAN+rVV10 relaxation, 5 runs (30 atoms): from 7 s (36 k-points, 2 steps) to 22 s (36 k-points, 12 steps) on 16 vCPUs (AMD EPYC), summing to 73 s.", "r²SCAN+rVV10 single point with band energies, 2 runs (30 atoms, 36 k-points): 8 s (bands at 15 k-points) and 13 s (bands at 98 k-points) on 16 vCPUs (AMD EPYC).", "Together these used 31 vCPU-minutes."]}}